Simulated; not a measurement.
{"material": "amorphous SmTaO₄ on GaN", "family": "amorphous insulators on GaN and silicon carbide", "design": {"channel": "GaN", "host": "Ta", "guest": "Sm", "share": 0.5, "nitrogen": 0}, "what": "one periodic stack of amorphous SmTaO₄ and GaN(0001), with two interfaces", "formula": "Ga120Sm17Ta17H18N120O77", "method": "Quenched from the melt with the learned potential PET-MAD, and partly relaxed in r²SCAN (our DFT code) with the channel's inner planes held. The barriers use this stack's line-up, HSE06 edges for the channel, and dielectric-dependent PBE0 edges for the vibrating glass. The channel is two mirrored halves, whose backs are capped with hydrogen and face each other across a gap.", "check_against_measurements": {"summary": "Barriers for holes were compared with 18 photoemission values from three groups, mostly of simple oxides on GaN. A change of insulator within one group's values was 0.63 eV off, against 1.03 eV for predicting no change, but among the metal oxides alone it was hardly better than predicting no change. Barriers for electrons failed the same check (1.6 eV off, no better than no change), and oxynitrides, the interface's own dipole and the other properties are unchecked.", "properties": {"barrier for holes": {"bar": "missed, with an error in a change of 0.63 eV, where 0.5 was allowed and predicting no change gives 1.03", "least_change_taken_as_resolved": "0.65 eV"}}, "failed": {"barrier for electrons": "an error in a change of 1.63 eV, against a bar of 0.50 and 1.60 for predicting no change"}}, "caveats": ["The learned potential treated Sm as Y. DFT has Sm with its 4f shell in the core, so the edges leave out any 4f levels.", "The hybrid's gaps of these glasses can miss those of real films by about 2 eV either way. Silica's is 9.9 eV against a measured 8.9 (Afanas'ev and Stesmans, 2000), and MgO's barriers on GaN are 2.3 eV for holes and 0.1 for electrons, against a measured 1.2 and 2.8 (Supardan and colleagues, 2019)."], "caution": "Some of these results are doubtful; see the notes after them.", "against_photoemission": "This very pair wasn't compared. In the check's Ta₂O₅ on GaN, the insulator's conduction edge over the channel's valence edge is 0.78 eV above one group's measured value, and the barrier for holes is 0.44 eV above one group's measured value. This design may miss by another amount.", "quench_ps": 13.8, "barriers_ev": {"electrons": 2.015, "holes": 0.583}, "r2scan_gap_at_one_k_point_ev": 2.128, "largest_force_left_ev_angstrom": 0.976, "structure_from_learned_potential": {"lattice_angstrom": [[9.567, 5.524, 0.0], [-9.567, 5.524, 0.0], [0.0, 0.0, 46.399]], "sites_fractional": [["Ga", 0.0015, 0.5039, 0.6013], ["Ga", 0.1681, 0.834, 0.6033], ["Ga", 0.0015, 0.9983, 0.6034], ["Ga", 0.1641, 0.3341, 0.6038], ["Ga", 0.3389, 0.6689, 0.6064], ["Ga", 0.3313, 0.1661, 0.6048], ["Ga", 0.4962, 0.4982, 0.605], ["Ga", 0.6706, 0.8399, 0.6058], ["Ga", 0.4992, 0.994, 0.6064], ["Ga", 0.6626, 0.3376, 0.6062], ["Ga", 0.8352, 0.6681, 0.6049], ["Ga", 0.8338, 0.1735, 0.6049], ["N", 0.1737, 0.6706, 0.5905], ["N", 0.3356, 0.001, 0.5917], ["N", 0.1663, 0.1676, 0.5905], ["N", 0.3322, 0.5008, 0.591], ["N", 0.5026, 0.8333, 0.5906], ["N", 0.4961, 0.3323, 0.5907], ["N", 0.667, 0.6684, 0.5926], ["N", 0.8368, 0.0061, 0.5912], ["N", 0.6634, 0.1683, 0.5923], ["N", 0.8306, 0.5002, 0.5906], ["N", 1.0, 0.8311, 0.5899], ["N", 0.9994, 0.3357, 0.5899], ["Ga", 0.169, 0.6678, 0.5485], ["Ga", 0.3345, 0.0006, 0.5491], ["Ga", 0.1669, 0.1669, 0.5486], ["Ga", 0.3335, 0.5007, 0.549], ["Ga", 0.5003, 0.8333, 0.549], ["Ga", 0.4996, 0.3331, 0.5489], ["Ga", 0.6666, 0.6671, 0.5495], ["Ga", 0.8334, 0.0008, 0.549], ["Ga", 0.6658, 0.1668, 0.5497], ["Ga", 0.8319, 0.4996, 0.5486], ["Ga", 0.9997, 0.8327, 0.5482], ["Ga", 0.9997, 0.3328, 0.5482], ["N", 0.0, 0.5, 0.5349], ["N", 0.1667, 0.8333, 0.5349], ["N", 0.0, 0.0, 0.5349], ["N", 0.1667, 0.3333, 0.5349], ["N", 0.3333, 0.6667, 0.5349], ["N", 0.3333, 0.1667, 0.5349], ["N", 0.5, 0.5, 0.5349], ["N", 0.6667, 0.8333, 0.5349], ["N", 0.5, 0.0, 0.5349], ["N", 0.6667, 0.3333, 0.5349], ["N", 0.8333, 0.6667, 0.5349], ["N", 0.8333, 0.1667, 0.5349], ["Ga", 0.0, 0.5, 0.4927], ["Ga", 0.1667, 0.8333, 0.4927], ["Ga", 0.0, 0.0, 0.4927], ["Ga", 0.1667, 0.3333, 0.4927], ["Ga", 0.3333, 0.6667, 0.4927], ["Ga", 0.3333, 0.1667, 0.4927], ["Ga", 0.5, 0.5, 0.4927], ["Ga", 0.6667, 0.8333, 0.4927], ["Ga", 0.5, 0.0, 0.4927], ["Ga", 0.6667, 0.3333, 0.4927], ["Ga", 0.8333, 0.6667, 0.4927], ["Ga", 0.8333, 0.1667, 0.4927], ["N", 0.1667, 0.6667, 0.479], ["N", 0.3333, 1.0, 0.479], ["N", 0.1667, 0.1667, 0.479], ["N", 0.3333, 0.5, 0.479], ["N", 0.5, 0.8333, 0.479], ["N", 0.5, 0.3333, 0.479], ["N", 0.6667, 0.6667, 0.479], ["N", 0.8333, 1.0, 0.479], ["N", 0.6667, 0.1667, 0.479], ["N", 0.8333, 0.5, 0.479], ["N", 0.0, 0.8333, 0.479], ["N", 1.0, 0.3333, 0.479], ["Ga", 0.1667, 0.6667, 0.4368], ["Ga", 0.3333, 1.0, 0.4368], ["Ga", 0.1667, 0.1667, 0.4368], ["Ga", 0.3333, 0.5, 0.4368], ["Ga", 0.5, 0.8333, 0.4368], ["Ga", 0.5, 0.3333, 0.4368], ["Ga", 0.6667, 0.6667, 0.4368], ["Ga", 0.8333, 1.0, 0.4368], ["Ga", 0.6667, 0.1667, 0.4368], ["Ga", 0.8333, 0.5, 0.4368], ["Ga", 0.0, 0.8333, 0.4368], ["Ga", 1.0, 0.3333, 0.4368], ["N", 0.0, 0.5, 0.423], ["N", 0.1667, 0.8333, 0.423], ["N", 0.0, 0.0, 0.423], ["N", 0.1667, 0.3333, 0.423], ["N", 0.3333, 0.6667, 0.423], ["N", 0.3333, 0.1667, 0.423], ["N", 0.5, 0.5, 0.423], ["N", 0.6667, 0.8333, 0.423], ["N", 0.5, 0.0, 0.423], ["N", 0.6667, 0.3333, 0.423], ["N", 0.8333, 0.6667, 0.423], ["N", 0.8333, 0.1667, 0.423], ["Ga", 0.0, 0.5, 0.3808], ["Ga", 0.1667, 0.8333, 0.3808], ["Ga", 0.0, 0.0, 0.3808], ["Ga", 0.1667, 0.3333, 0.3808], ["Ga", 0.3333, 0.6667, 0.3808], ["Ga", 0.3333, 0.1667, 0.3808], ["Ga", 0.5, 0.5, 0.3808], ["Ga", 0.6667, 0.8333, 0.3808], ["Ga", 0.5, 0.0, 0.3808], ["Ga", 0.6667, 0.3333, 0.3808], ["Ga", 0.8333, 0.6667, 0.3808], ["Ga", 0.8333, 0.1667, 0.3808], ["N", 0.1667, 0.6667, 0.367], ["N", 0.3333, 1.0, 0.367], ["N", 0.1667, 0.1667, 0.367], ["N", 0.3333, 0.5, 0.367], ["N", 0.5, 0.8333, 0.367], ["N", 0.5, 0.3333, 0.367], ["N", 0.6667, 0.6667, 0.367], ["N", 0.8333, 1.0, 0.367], ["N", 0.6667, 0.1667, 0.367], ["N", 0.8333, 0.5, 0.367], ["N", 0.0, 0.8333, 0.367], ["N", 1.0, 0.3333, 0.367], ["H", 0.3333, 1.0, 0.345], ["H", 0.1667, 0.1667, 0.345], ["H", 0.3333, 0.5, 0.345], ["H", 0.5, 0.8333, 0.345], ["H", 0.6667, 0.6667, 0.345], ["H", 0.6667, 0.1667, 0.345], ["H", 0.8333, 0.5, 0.345], ["H", 0.0, 0.8333, 0.345], ["H", 1.0, 0.3333, 0.345], ["Ga", 0.9984, 0.5001, 0.0013], ["Ga", 0.1645, 0.8315, 0.9996], ["Ga", 0.9966, 0.9917, 0.0005], ["Ga", 0.1684, 0.3326, 0.9979], ["Ga", 0.3303, 0.6636, 0.0011], ["Ga", 0.3303, 0.168, 0.9982], ["Ga", 0.4987, 0.4992, 0.9987], ["Ga", 0.6615, 0.8348, 0.9995], ["Ga", 0.4904, 0.993, 0.9975], ["Ga", 0.663, 0.3309, 0.0007], ["Ga", 0.8349, 0.6623, 0.004], ["Ga", 0.8332, 0.1647, 0.0066], ["N", 0.1636, 0.665, 0.0144], ["N", 0.3316, 0.0025, 0.0129], ["N", 0.1623, 0.1647, 0.013], ["N", 0.332, 0.4975, 0.0136], ["N", 0.4962, 0.8325, 0.014], ["N", 0.4973, 0.3319, 0.0133], ["N", 0.6647, 0.6674, 0.013], ["N", 0.8315, 0.9975, 0.0143], ["N", 0.662, 0.1607, 0.0125], ["N", 0.8299, 0.4915, 0.0159], ["N", 0.0011, 0.8292, 0.0159], ["N", 0.0016, 0.3323, 0.0131], ["Ga", 0.1666, 0.6674, 0.0562], ["Ga", 0.3331, 0.0007, 0.0552], ["Ga", 0.1666, 0.1667, 0.0552], ["Ga", 0.3335, 0.4997, 0.0557], ["Ga", 0.4996, 0.8336, 0.0558], ["Ga", 0.4989, 0.3331, 0.0556], ["Ga", 0.6655, 0.6665, 0.0556], ["Ga", 0.8333, 0.9979, 0.0567], ["Ga", 0.664, 0.1655, 0.0561], ["Ga", 0.833, 0.4986, 0.057], ["Ga", 0.0013, 0.8332, 0.0569], ["Ga", 0.0025, 0.3348, 0.0564], ["N", 0.0, 0.5, 0.0698], ["N", 0.1667, 0.8333, 0.0698], ["N", 0.0, 0.0, 0.0698], ["N", 0.1667, 0.3333, 0.0698], ["N", 0.3333, 0.6667, 0.0698], ["N", 0.3333, 0.1667, 0.0698], ["N", 0.5, 0.5, 0.0698], ["N", 0.6667, 0.8333, 0.0698], ["N", 0.5, 0.0, 0.0698], ["N", 0.6667, 0.3333, 0.0698], ["N", 0.8333, 0.6667, 0.0698], ["N", 0.8333, 0.1667, 0.0698], ["Ga", 0.0, 0.5, 0.1119], ["Ga", 0.1667, 0.8333, 0.1119], ["Ga", 0.0, 0.0, 0.1119], ["Ga", 0.1667, 0.3333, 0.1119], ["Ga", 0.3333, 0.6667, 0.1119], ["Ga", 0.3333, 0.1667, 0.1119], ["Ga", 0.5, 0.5, 0.1119], ["Ga", 0.6667, 0.8333, 0.1119], ["Ga", 0.5, 0.0, 0.1119], ["Ga", 0.6667, 0.3333, 0.1119], ["Ga", 0.8333, 0.6667, 0.1119], ["Ga", 0.8333, 0.1667, 0.1119], ["N", 0.1667, 0.6667, 0.1257], ["N", 0.3333, 1.0, 0.1257], ["N", 0.1667, 0.1667, 0.1257], ["N", 0.3333, 0.5, 0.1257], ["N", 0.5, 0.8333, 0.1257], ["N", 0.5, 0.3333, 0.1257], ["N", 0.6667, 0.6667, 0.1257], ["N", 0.8333, 1.0, 0.1257], ["N", 0.6667, 0.1667, 0.1257], ["N", 0.8333, 0.5, 0.1257], ["N", 0.0, 0.8333, 0.1257], ["N", 1.0, 0.3333, 0.1257], ["Ga", 0.1667, 0.6667, 0.1679], ["Ga", 0.3333, 1.0, 0.1679], ["Ga", 0.1667, 0.1667, 0.1679], ["Ga", 0.3333, 0.5, 0.1679], ["Ga", 0.5, 0.8333, 0.1679], ["Ga", 0.5, 0.3333, 0.1679], ["Ga", 0.6667, 0.6667, 0.1679], ["Ga", 0.8333, 1.0, 0.1679], ["Ga", 0.6667, 0.1667, 0.1679], ["Ga", 0.8333, 0.5, 0.1679], ["Ga", 0.0, 0.8333, 0.1679], ["Ga", 1.0, 0.3333, 0.1679], ["N", 0.0, 0.5, 0.1817], ["N", 0.1667, 0.8333, 0.1817], ["N", 0.0, 0.0, 0.1817], ["N", 0.1667, 0.3333, 0.1817], ["N", 0.3333, 0.6667, 0.1817], ["N", 0.3333, 0.1667, 0.1817], ["N", 0.5, 0.5, 0.1817], ["N", 0.6667, 0.8333, 0.1817], ["N", 0.5, 0.0, 0.1817], ["N", 0.6667, 0.3333, 0.1817], ["N", 0.8333, 0.6667, 0.1817], ["N", 0.8333, 0.1667, 0.1817], ["Ga", 0.0, 0.5, 0.2239], ["Ga", 0.1667, 0.8333, 0.2239], ["Ga", 0.0, 0.0, 0.2239], ["Ga", 0.1667, 0.3333, 0.2239], ["Ga", 0.3333, 0.6667, 0.2239], ["Ga", 0.3333, 0.1667, 0.2239], ["Ga", 0.5, 0.5, 0.2239], ["Ga", 0.6667, 0.8333, 0.2239], ["Ga", 0.5, 0.0, 0.2239], ["Ga", 0.6667, 0.3333, 0.2239], ["Ga", 0.8333, 0.6667, 0.2239], ["Ga", 0.8333, 0.1667, 0.2239], ["N", 0.1667, 0.6667, 0.2377], ["N", 0.3333, 1.0, 0.2377], ["N", 0.1667, 0.1667, 0.2377], ["N", 0.3333, 0.5, 0.2377], ["N", 0.5, 0.8333, 0.2377], ["N", 0.5, 0.3333, 0.2377], ["N", 0.6667, 0.6667, 0.2377], ["N", 0.8333, 1.0, 0.2377], ["N", 0.6667, 0.1667, 0.2377], ["N", 0.8333, 0.5, 0.2377], ["N", 0.0, 0.8333, 0.2377], ["N", 1.0, 0.3333, 0.2377], ["H", 0.3333, 1.0, 0.2597], ["H", 0.1667, 0.1667, 0.2597], ["H", 0.3333, 0.5, 0.2597], ["H", 0.5, 0.8333, 0.2597], ["H", 0.6667, 0.6667, 0.2597], ["H", 0.6667, 0.1667, 0.2597], ["H", 0.8333, 0.5, 0.2597], ["H", 0.0, 0.8333, 0.2597], ["H", 1.0, 0.3333, 0.2597], ["O", 0.0027, 0.9762, 0.6426], ["O", 0.6716, 0.333, 0.9606], ["Sm", 0.241, 0.8256, 0.7196], ["O", 0.5795, 0.549, 0.8532], ["Sm", 0.2014, 0.2777, 0.861], ["O", 0.0412, 0.4848, 0.8004], ["Ta", 0.1066, 0.2434, 0.7289], ["O", 0.4619, 0.818, 0.911], ["Ta", 0.5417, 0.3366, 0.8694], ["Sm", 0.7838, 0.767, 0.9395], ["Sm", 0.9718, 0.6617, 0.7873], ["Ta", 0.516, 0.799, 0.6722], ["O", 0.5673, 0.7635, 0.8243], ["O", 0.1526, 0.3344, 0.6436], ["O", 0.8373, 0.9916, 0.8027], ["O", 0.1508, 0.8317, 0.6439], ["O", 0.1918, 0.8199, 0.7668], ["Sm", 0.6292, 0.9791, 0.8075], ["O", 0.7562, 0.0444, 0.8858], ["O", 0.1869, 0.3545, 0.9579], ["O", 0.1867, 0.8422, 0.9599], ["O", 0.4764, 0.349, 0.9058], ["O", 0.8326, 0.3011, 0.7513], ["O", 0.8358, 0.6321, 0.9655], ["Ta", 0.782, 0.4197, 0.7245], ["O", 0.6326, 0.445, 0.7162], ["O", 0.2707, 0.4927, 0.8435], ["O", 0.3123, 0.4704, 0.9054], ["O", 0.4813, 0.471, 0.6443], ["O", 0.5729, 0.6782, 0.6862], ["O", 0.4639, 0.4896, 0.7936], ["O", 0.2394, 0.9759, 0.8448], ["O", 0.4126, 0.9141, 0.8095], ["O", 0.1469, 0.3495, 0.7627], ["Sm", 0.6454, 0.9998, 0.9304], ["O", 0.8311, 0.7964, 0.8435], ["O", 0.0164, 0.0595, 0.8614], ["Sm", 0.2934, 0.2794, 0.7842], ["O", 0.2959, 0.145, 0.645], ["O", 0.8412, 0.1989, 0.645], ["O", 0.9939, 0.7389, 0.875], ["O", 0.2902, 0.7286, 0.8615], ["O", 0.9772, 0.9388, 0.9636], ["O", 0.3458, 0.1162, 0.7893], ["Ta", 0.9331, 0.0861, 0.8994], ["O", 0.3754, 0.68, 0.6455], ["Ta", 0.1863, 0.8241, 0.8685], ["Ta", 0.1603, 0.9959, 0.6707], ["O", 0.0227, 0.537, 0.6403], ["O", 0.8529, 0.3698, 0.9128], ["Ta", 0.3383, 0.3515, 0.9338], ["O", 0.8621, 0.4798, 0.6875], ["O", 0.1769, 0.1888, 0.91], ["O", 0.6899, 0.8746, 0.6448], ["O", 0.7983, 0.5927, 0.9135], ["O", 0.6675, 0.8561, 0.9601], ["O", 0.0184, 0.2786, 0.8845], ["Sm", 0.1471, 0.9967, 0.9332], ["O", 0.1053, 0.1157, 0.6897], ["O", 0.6663, 0.2117, 0.7117], ["Ta", 0.7554, 0.1125, 0.7303], ["O", 0.5826, 0.1964, 0.8725], ["O", 0.4152, 0.817, 0.7025], ["Sm", 0.6411, 0.1675, 0.6661], ["O", 0.3015, 0.0168, 0.6952], ["Ta", 0.1486, 0.5649, 0.8342], ["Sm", 0.6603, 0.5424, 0.6726], ["Ta", 0.9691, 0.9783, 0.8235], ["Sm", 0.0548, 0.413, 0.6745], ["Ta", 0.3026, 0.7886, 0.935], ["O", 0.7639, 0.6349, 0.7966], ["O", 0.6438, 0.0112, 0.7604], ["Sm", 0.0825, 0.4215, 0.9234], ["O", 0.9371, 0.2276, 0.7009], ["O", 0.3127, 0.6698, 0.9622], ["Sm", 0.8127, 0.28, 0.8659], ["O", 0.233, 0.1915, 0.7402], ["O", 0.6692, 0.7146, 0.8951], ["O", 0.4762, 0.9759, 0.9579], ["O", 0.2123, 0.398, 0.7024], ["O", 0.0497, 0.8972, 0.8007], ["O", 0.3111, 0.1854, 0.9584], ["O", 0.7439, 0.471, 0.8624], ["Ta", 0.2636, 0.9362, 0.8015], ["O", 0.012, 0.4842, 0.8599], ["O", 0.2599, 0.9155, 0.9046], ["Ta", 0.6081, 0.622, 0.8145], ["Ta", 0.013, 0.669, 0.6665], ["O", 0.5046, 0.9743, 0.646], ["Sm", 0.8794, 0.0459, 0.668], ["Ta", 0.7881, 0.6631, 0.8741], ["O", 0.7841, 0.1935, 0.8226], ["Ta", 0.8222, 0.4736, 0.9409], ["O", 0.3896, 0.2781, 0.8454], ["O", 0.6925, 0.992, 0.6957], ["O", 0.9804, 0.485, 0.9614], ["O", 0.8482, 0.6593, 0.6457], ["O", 0.9363, 0.9169, 0.9093], ["O", 0.4803, 0.4818, 0.959], ["Sm", 0.9465, 0.2556, 0.7883], ["O", 0.8888, 0.1331, 0.9354], ["O", 0.921, 0.1127, 0.7474], ["O", 0.6438, 0.3424, 0.6456], ["O", 0.1631, 0.6424, 0.9141], ["Sm", 0.4491, 0.6631, 0.8764], ["O", 0.1275, 0.7293, 0.8246], ["O", 0.1269, 0.6351, 0.6921], ["Sm", 0.3065, 0.3298, 0.6697], ["O", 0.9038, 0.5765, 0.7453], ["O", 0.1073, 0.1862, 0.8138], ["O", 0.0346, 0.8178, 0.6925]]}, "structure_after_r2scan": {"lattice_angstrom": [[9.567, 5.524, 0.0], [-9.567, 5.524, 0.0], [0.0, 0.0, 46.399]], "sites_fractional": [["Ga", 0.007, 0.505, 0.601], ["Ga", 0.1754, 0.8354, 0.6031], ["Ga", 0.0098, 0.9992, 0.6027], ["Ga", 0.171, 0.3356, 0.6045], ["Ga", 0.3423, 0.6668, 0.6056], ["Ga", 0.3404, 0.1694, 0.6046], ["Ga", 0.5036, 0.498, 0.603], ["Ga", 0.673, 0.8338, 0.6058], ["Ga", 0.5085, 0.993, 0.6053], ["Ga", 0.6692, 0.3355, 0.6059], ["Ga", 0.8424, 0.6689, 0.6045], ["Ga", 0.8397, 0.1741, 0.6056], ["N", 0.1788, 0.6715, 0.5901], ["N", 0.3428, 0.0024, 0.5916], ["N", 0.1737, 0.1696, 0.5907], ["N", 0.3374, 0.5005, 0.5904], ["N", 0.5075, 0.8299, 0.5902], ["N", 0.5039, 0.3316, 0.5898], ["N", 0.6746, 0.6683, 0.5916], ["N", 0.8406, 0.0033, 0.5922], ["N", 0.6705, 0.1678, 0.5917], ["N", 0.8359, 0.5003, 0.5905], ["N", 0.0068, 0.8319, 0.5897], ["N", 0.0058, 0.3367, 0.5901], ["Ga", 0.1695, 0.668, 0.5484], ["Ga", 0.3353, 0.0009, 0.5491], ["Ga", 0.1682, 0.1678, 0.5487], ["Ga", 0.3335, 0.5004, 0.5488], ["Ga", 0.5008, 0.8326, 0.5488], ["Ga", 0.5005, 0.3328, 0.5485], ["Ga", 0.6679, 0.6675, 0.5492], ["Ga", 0.8336, 0.0005, 0.5495], ["Ga", 0.6669, 0.167, 0.5495], ["Ga", 0.8324, 0.4996, 0.5486], ["Ga", 0.0004, 0.8325, 0.5481], ["Ga", 0.0005, 0.3329, 0.5485], ["N", 0.0, 0.5, 0.5349], ["N", 0.1667, 0.8333, 0.5349], ["N", 0.0, 0.0, 0.5349], ["N", 0.1667, 0.3333, 0.5349], ["N", 0.3333, 0.6667, 0.5349], ["N", 0.3333, 0.1667, 0.5349], ["N", 0.5, 0.5, 0.5349], ["N", 0.6667, 0.8333, 0.5349], ["N", 0.5, 0.0, 0.5349], ["N", 0.6667, 0.3333, 0.5349], ["N", 0.8333, 0.6667, 0.5349], ["N", 0.8333, 0.1667, 0.5349], ["Ga", 0.0, 0.5, 0.4927], ["Ga", 0.1667, 0.8333, 0.4927], ["Ga", 0.0, 0.0, 0.4927], ["Ga", 0.1667, 0.3333, 0.4927], ["Ga", 0.3333, 0.6667, 0.4927], ["Ga", 0.3333, 0.1667, 0.4927], ["Ga", 0.5, 0.5, 0.4927], ["Ga", 0.6667, 0.8333, 0.4927], ["Ga", 0.5, 0.0, 0.4927], ["Ga", 0.6667, 0.3333, 0.4927], ["Ga", 0.8333, 0.6667, 0.4927], ["Ga", 0.8333, 0.1667, 0.4927], ["N", 0.1667, 0.6667, 0.479], ["N", 0.3333, 1.0, 0.479], ["N", 0.1667, 0.1667, 0.479], ["N", 0.3333, 0.5, 0.479], ["N", 0.5, 0.8333, 0.479], ["N", 0.5, 0.3333, 0.479], ["N", 0.6667, 0.6667, 0.479], ["N", 0.8333, 1.0, 0.479], ["N", 0.6667, 0.1667, 0.479], ["N", 0.8333, 0.5, 0.479], ["N", 0.0, 0.8333, 0.479], ["N", 1.0, 0.3333, 0.479], ["Ga", 0.1667, 0.6667, 0.4368], ["Ga", 0.3333, 1.0, 0.4368], ["Ga", 0.1667, 0.1667, 0.4368], ["Ga", 0.3333, 0.5, 0.4368], ["Ga", 0.5, 0.8333, 0.4368], ["Ga", 0.5, 0.3333, 0.4368], ["Ga", 0.6667, 0.6667, 0.4368], ["Ga", 0.8333, 1.0, 0.4368], ["Ga", 0.6667, 0.1667, 0.4368], ["Ga", 0.8333, 0.5, 0.4368], ["Ga", 0.0, 0.8333, 0.4368], ["Ga", 1.0, 0.3333, 0.4368], ["N", 0.0, 0.5, 0.423], ["N", 0.1667, 0.8333, 0.423], ["N", 0.0, 0.0, 0.423], ["N", 0.1667, 0.3333, 0.423], ["N", 0.3333, 0.6667, 0.423], ["N", 0.3333, 0.1667, 0.423], ["N", 0.5, 0.5, 0.423], ["N", 0.6667, 0.8333, 0.423], ["N", 0.5, 0.0, 0.423], ["N", 0.6667, 0.3333, 0.423], ["N", 0.8333, 0.6667, 0.423], ["N", 0.8333, 0.1667, 0.423], ["Ga", 0.0, 0.5, 0.3808], ["Ga", 0.1667, 0.8333, 0.3808], ["Ga", 0.0, 0.0, 0.3808], ["Ga", 0.1667, 0.3333, 0.3808], ["Ga", 0.3333, 0.6667, 0.3808], ["Ga", 0.3333, 0.1667, 0.3808], ["Ga", 0.5, 0.5, 0.3808], ["Ga", 0.6667, 0.8333, 0.3808], ["Ga", 0.5, 0.0, 0.3808], ["Ga", 0.6667, 0.3333, 0.3808], ["Ga", 0.8333, 0.6667, 0.3808], ["Ga", 0.8333, 0.1667, 0.3808], ["N", 0.1667, 0.6667, 0.367], ["N", 0.3333, 1.0, 0.367], ["N", 0.1667, 0.1667, 0.367], ["N", 0.3333, 0.5, 0.367], ["N", 0.5, 0.8333, 0.367], ["N", 0.5, 0.3333, 0.367], ["N", 0.6667, 0.6667, 0.367], ["N", 0.8333, 1.0, 0.367], ["N", 0.6667, 0.1667, 0.367], ["N", 0.8333, 0.5, 0.367], ["N", 0.0, 0.8333, 0.367], ["N", 1.0, 0.3333, 0.367], ["H", 0.3333, 1.0, 0.345], ["H", 0.1667, 0.1667, 0.345], ["H", 0.3333, 0.5, 0.345], ["H", 0.5, 0.8333, 0.345], ["H", 0.6667, 0.6667, 0.345], ["H", 0.6667, 0.1667, 0.345], ["H", 0.8333, 0.5, 0.345], ["H", 0.0, 0.8333, 0.345], ["H", 1.0, 0.3333, 0.345], ["Ga", 0.9981, 0.5034, 0.0006], ["Ga", 0.1649, 0.8335, 1.0], ["Ga", 0.9952, 0.993, 0.0014], ["Ga", 0.1691, 0.3357, 0.9983], ["Ga", 0.33, 0.6654, 0.0004], ["Ga", 0.3311, 0.1712, 0.9982], ["Ga", 0.5003, 0.5028, 0.9981], ["Ga", 0.6619, 0.8438, 0.9995], ["Ga", 0.4889, 0.9953, 0.9984], ["Ga", 0.6627, 0.3317, 0.001], ["Ga", 0.8358, 0.666, 0.0033], ["Ga", 0.8348, 0.1669, 0.006], ["N", 0.164, 0.6663, 0.0143], ["N", 0.3305, 0.0055, 0.0135], ["N", 0.1626, 0.1671, 0.0131], ["N", 0.334, 0.5006, 0.0135], ["N", 0.494, 0.8342, 0.0143], ["N", 0.4983, 0.3355, 0.0132], ["N", 0.6657, 0.6728, 0.0123], ["N", 0.8324, 0.0011, 0.0153], ["N", 0.663, 0.1623, 0.0127], ["N", 0.8296, 0.4941, 0.0156], ["N", 0.0014, 0.8302, 0.0161], ["N", 0.0021, 0.3359, 0.0129], ["Ga", 0.1667, 0.6674, 0.0559], ["Ga", 0.3328, 0.0011, 0.0553], ["Ga", 0.1667, 0.167, 0.0552], ["Ga", 0.3339, 0.5004, 0.0554], ["Ga", 0.4991, 0.8336, 0.0558], ["Ga", 0.4989, 0.3336, 0.0554], ["Ga", 0.6655, 0.6673, 0.0551], ["Ga", 0.8333, 0.9986, 0.057], ["Ga", 0.6643, 0.1655, 0.056], ["Ga", 0.8331, 0.4991, 0.0568], ["Ga", 0.0011, 0.8329, 0.0569], ["Ga", 0.0024, 0.3352, 0.0561], ["N", 0.0, 0.5, 0.0698], ["N", 0.1667, 0.8333, 0.0698], ["N", 0.0, 0.0, 0.0698], ["N", 0.1667, 0.3333, 0.0698], ["N", 0.3333, 0.6667, 0.0698], ["N", 0.3333, 0.1667, 0.0698], ["N", 0.5, 0.5, 0.0698], ["N", 0.6667, 0.8333, 0.0698], ["N", 0.5, 0.0, 0.0698], ["N", 0.6667, 0.3333, 0.0698], ["N", 0.8333, 0.6667, 0.0698], ["N", 0.8333, 0.1667, 0.0698], ["Ga", 0.0, 0.5, 0.1119], ["Ga", 0.1667, 0.8333, 0.1119], ["Ga", 0.0, 0.0, 0.1119], ["Ga", 0.1667, 0.3333, 0.1119], ["Ga", 0.3333, 0.6667, 0.1119], ["Ga", 0.3333, 0.1667, 0.1119], ["Ga", 0.5, 0.5, 0.1119], ["Ga", 0.6667, 0.8333, 0.1119], ["Ga", 0.5, 0.0, 0.1119], ["Ga", 0.6667, 0.3333, 0.1119], ["Ga", 0.8333, 0.6667, 0.1119], ["Ga", 0.8333, 0.1667, 0.1119], ["N", 0.1667, 0.6667, 0.1257], ["N", 0.3333, 1.0, 0.1257], ["N", 0.1667, 0.1667, 0.1257], ["N", 0.3333, 0.5, 0.1257], ["N", 0.5, 0.8333, 0.1257], ["N", 0.5, 0.3333, 0.1257], ["N", 0.6667, 0.6667, 0.1257], ["N", 0.8333, 1.0, 0.1257], ["N", 0.6667, 0.1667, 0.1257], ["N", 0.8333, 0.5, 0.1257], ["N", 0.0, 0.8333, 0.1257], ["N", 1.0, 0.3333, 0.1257], ["Ga", 0.1667, 0.6667, 0.1679], ["Ga", 0.3333, 1.0, 0.1679], ["Ga", 0.1667, 0.1667, 0.1679], ["Ga", 0.3333, 0.5, 0.1679], ["Ga", 0.5, 0.8333, 0.1679], ["Ga", 0.5, 0.3333, 0.1679], ["Ga", 0.6667, 0.6667, 0.1679], ["Ga", 0.8333, 1.0, 0.1679], ["Ga", 0.6667, 0.1667, 0.1679], ["Ga", 0.8333, 0.5, 0.1679], ["Ga", 0.0, 0.8333, 0.1679], ["Ga", 1.0, 0.3333, 0.1679], ["N", 0.0, 0.5, 0.1817], ["N", 0.1667, 0.8333, 0.1817], ["N", 0.0, 0.0, 0.1817], ["N", 0.1667, 0.3333, 0.1817], ["N", 0.3333, 0.6667, 0.1817], ["N", 0.3333, 0.1667, 0.1817], ["N", 0.5, 0.5, 0.1817], ["N", 0.6667, 0.8333, 0.1817], ["N", 0.5, 0.0, 0.1817], ["N", 0.6667, 0.3333, 0.1817], ["N", 0.8333, 0.6667, 0.1817], ["N", 0.8333, 0.1667, 0.1817], ["Ga", 0.0, 0.5, 0.2239], ["Ga", 0.1667, 0.8333, 0.2239], ["Ga", 0.0, 0.0, 0.2239], ["Ga", 0.1667, 0.3333, 0.2239], ["Ga", 0.3333, 0.6667, 0.2239], ["Ga", 0.3333, 0.1667, 0.2239], ["Ga", 0.5, 0.5, 0.2239], ["Ga", 0.6667, 0.8333, 0.2239], ["Ga", 0.5, 0.0, 0.2239], ["Ga", 0.6667, 0.3333, 0.2239], ["Ga", 0.8333, 0.6667, 0.2239], ["Ga", 0.8333, 0.1667, 0.2239], ["N", 0.1667, 0.6667, 0.2377], ["N", 0.3333, 1.0, 0.2377], ["N", 0.1667, 0.1667, 0.2377], ["N", 0.3333, 0.5, 0.2377], ["N", 0.5, 0.8333, 0.2377], ["N", 0.5, 0.3333, 0.2377], ["N", 0.6667, 0.6667, 0.2377], ["N", 0.8333, 1.0, 0.2377], ["N", 0.6667, 0.1667, 0.2377], ["N", 0.8333, 0.5, 0.2377], ["N", 0.0, 0.8333, 0.2377], ["N", 1.0, 0.3333, 0.2377], ["H", 0.3333, 1.0, 0.2597], ["H", 0.1667, 0.1667, 0.2597], ["H", 0.3333, 0.5, 0.2597], ["H", 0.5, 0.8333, 0.2597], ["H", 0.6667, 0.6667, 0.2597], ["H", 0.6667, 0.1667, 0.2597], ["H", 0.8333, 0.5, 0.2597], ["H", 0.0, 0.8333, 0.2597], ["H", 1.0, 0.3333, 0.2597], ["O", 0.0326, 0.9873, 0.6418], ["O", 0.664, 0.3222, 0.9608], ["Sm", 0.2527, 0.8329, 0.7206], ["O", 0.5806, 0.5538, 0.8535], ["Sm", 0.219, 0.2883, 0.8636], ["O", 0.0425, 0.4888, 0.8034], ["Ta", 0.1148, 0.2447, 0.7303], ["O", 0.4716, 0.8428, 0.9123], ["Ta", 0.5447, 0.3438, 0.867], ["Sm", 0.7618, 0.7676, 0.9405], ["Sm", 0.9581, 0.6596, 0.7884], ["Ta", 0.5166, 0.7769, 0.672], ["O", 0.5693, 0.7757, 0.8282], ["O", 0.1707, 0.3442, 0.6441], ["O", 0.8392, 0.0069, 0.8071], ["O", 0.1717, 0.8395, 0.6437], ["O", 0.1773, 0.8132, 0.7678], ["Sm", 0.6178, 0.9867, 0.8079], ["O", 0.7584, 0.0559, 0.8861], ["O", 0.1921, 0.3653, 0.9588], ["O", 0.1818, 0.8418, 0.9606], ["O", 0.4466, 0.342, 0.9003], ["O", 0.8409, 0.2945, 0.7493], ["O", 0.8278, 0.6302, 0.965], ["Ta", 0.7796, 0.4014, 0.7234], ["O", 0.6138, 0.3942, 0.7117], ["O", 0.2775, 0.5058, 0.8446], ["O", 0.3137, 0.4822, 0.9069], ["O", 0.5008, 0.476, 0.6414], ["O", 0.5256, 0.6257, 0.6877], ["O", 0.4628, 0.5102, 0.7942], ["O", 0.2381, 0.9788, 0.8459], ["O", 0.3886, 0.8831, 0.8086], ["O", 0.155, 0.3514, 0.7637], ["Sm", 0.6522, 0.0499, 0.9306], ["O", 0.8361, 0.7964, 0.8432], ["O", 0.023, 0.0622, 0.8635], ["Sm", 0.3093, 0.2846, 0.7863], ["O", 0.3317, 0.1585, 0.6454], ["O", 0.8608, 0.1981, 0.6448], ["O", 0.9928, 0.7493, 0.8799], ["O", 0.2977, 0.7463, 0.8613], ["O", 0.9652, 0.9354, 0.965], ["O", 0.3553, 0.107, 0.7884], ["Ta", 0.9348, 0.0981, 0.9002], ["O", 0.3739, 0.6726, 0.645], ["Ta", 0.1859, 0.8294, 0.8708], ["Ta", 0.1829, 0.0124, 0.6698], ["O", 0.0308, 0.5446, 0.6397], ["O", 0.8413, 0.3652, 0.9135], ["Ta", 0.3365, 0.3604, 0.9344], ["O", 0.8727, 0.4948, 0.6887], ["O", 0.1678, 0.2, 0.9123], ["O", 0.6875, 0.8382, 0.646], ["O", 0.768, 0.5719, 0.913], ["O", 0.6691, 0.8869, 0.9612], ["O", 0.0206, 0.2852, 0.8824], ["Sm", 0.1411, 0.9991, 0.934], ["O", 0.1332, 0.1293, 0.6893], ["O", 0.6975, 0.1975, 0.7069], ["Ta", 0.767, 0.0926, 0.7295], ["O", 0.583, 0.2036, 0.8737], ["O", 0.4313, 0.8322, 0.6996], ["Sm", 0.5576, 0.1405, 0.67], ["O", 0.3357, 0.0325, 0.6931], ["Ta", 0.1552, 0.5781, 0.836], ["Sm", 0.6761, 0.5372, 0.6714], ["Ta", 0.9739, 0.988, 0.8255], ["Sm", 0.0367, 0.3949, 0.6735], ["Ta", 0.3102, 0.8026, 0.936], ["O", 0.7564, 0.6571, 0.7943], ["O", 0.6459, 0.0079, 0.7599], ["Sm", 0.0849, 0.4364, 0.9224], ["O", 0.9445, 0.2028, 0.702], ["O", 0.3136, 0.6731, 0.9615], ["Sm", 0.8195, 0.2948, 0.8645], ["O", 0.251, 0.2029, 0.7399], ["O", 0.6767, 0.727, 0.8939], ["O", 0.4649, 0.9839, 0.9593], ["O", 0.2027, 0.4038, 0.7047], ["O", 0.0507, 0.9073, 0.8011], ["O", 0.3151, 0.196, 0.9588], ["O", 0.7492, 0.4779, 0.8595], ["Ta", 0.2543, 0.9306, 0.8025], ["O", 0.0292, 0.5049, 0.8643], ["O", 0.2707, 0.9323, 0.9051], ["Ta", 0.6076, 0.6361, 0.8157], ["Ta", 0.0323, 0.6792, 0.6663], ["O", 0.5284, 0.9669, 0.6439], ["Sm", 0.8826, 0.0345, 0.6671], ["Ta", 0.7909, 0.667, 0.8743], ["O", 0.769, 0.2079, 0.8205], ["Ta", 0.8099, 0.4704, 0.9412], ["O", 0.4074, 0.2865, 0.8394], ["O", 0.7063, 0.9496, 0.7002], ["O", 0.9755, 0.4914, 0.9609], ["O", 0.8677, 0.6713, 0.6451], ["O", 0.9274, 0.9272, 0.9111], ["O", 0.4891, 0.4937, 0.9579], ["Sm", 0.9477, 0.2554, 0.7895], ["O", 0.8975, 0.1573, 0.9358], ["O", 0.9321, 0.1065, 0.7497], ["O", 0.6567, 0.3407, 0.6452], ["O", 0.1699, 0.6657, 0.9129], ["Sm", 0.4589, 0.6836, 0.877], ["O", 0.1141, 0.7315, 0.8277], ["O", 0.137, 0.6392, 0.6924], ["Sm", 0.3343, 0.3669, 0.6738], ["O", 0.8693, 0.5551, 0.7466], ["O", 0.1144, 0.19, 0.8157], ["O", 0.063, 0.836, 0.6923]]}, "definitions": "The barrier for holes is the channel's valence edge less the insulator's, and that for electrons is the insulator's conduction edge less the channel's. By our own rule, the glass's valence edge passes over one filled level for every 20 anions, which in oxides usually puts it 0.2 to 0.7 eV under the highest, and with nitrogen can put it further. Its conduction edge passes over up to as many empty levels that are spread over fewer than ten atoms.", "notes_on_the_results": {"known_limit": "Against 12 measured cases on GaN and SiC, ten of this method's conduction edges were within about 0.8 eV, as often high as low. MgO's was about 3 eV too low, and that of an oxide of Al and Ti 1.5 eV too high. So a change in the barrier for electrons between insulators was no better than predicting none. Where our DFT code holds a lanthanide's 4f shell in the core, it uses pslibrary's PAW files with an added f projector. That projector was set by agreement with VASP, so a repeat in VASP isn't wholly independent. "}, "run_times": ["r²SCAN and HSE06 on the channel's crystal in our DFT code (4 atoms): 11 s on 16 vCPUs (Intel Xeon).", "melt, quench and vibrations of the glass with PET-MAD, 6 runs (96 atoms): 1,898 to 2,671 s each on 4 vCPUs (AMD EPYC, Intel Xeon).", "r²SCAN relaxation of the glass in our DFT code, 6 runs (96 atoms): 141 to 667 s each on 16 vCPUs (AMD EPYC, Intel Xeon).", "levels of the glass in our DFT code, once with HSE06 and twice with dielectric-dependent PBE0, 6 runs (96 atoms): 195 to 432 s each on 16 vCPUs (AMD EPYC, Intel Xeon).", "melt and quench of the insulator on the channel with PET-MAD, 10 runs (279 atoms): 646 to 1,479 s each on 16 vCPUs (AMD EPYC, Intel Xeon).", "r²SCAN relaxation of the stack in our DFT code, 10 runs (369 atoms): 610 to 1,834 s each on 16 vCPUs (AMD EPYC, Intel Xeon)."]}